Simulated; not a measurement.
{"conductor": "MoP (WC type)", "space_group": "P-6m2 (187)", "shape": "a free-standing (11-20) film", "atoms_in_the_bare_cut's_repeat": "Mo7P7", "cover_on_the_upper_face": "F", "nominal_thickness_nm_at_r²SCAN's_lattice": 1.13, "series": ["The (11-20) films of MoP (WC type), with F on the upper face", "Covers on the 1.13 nm (11-20) film of MoP (WC type)"], "about": "The ballistic conductance counts the channels that are open along the current, with the atoms at rest. It's the most that this perfect periodic structure could pass, with ideal contacts, and isn't a resistivity: a real line conducts far less once it's longer than a mean free path, and roughness can scatter its surface's states most.", "method": "Plane-wave PAW DFT in VASP, in r²SCAN, PBEsol, RPBE and PBEsol+SOC, at 450 eV, with the datasets F, P and Mo_pv, about 13 Å of vacuum and no dipole correction. The structure is r²SCAN's, and in PBEsol and RPBE it's scaled evenly to that method's own bulk volume, without being relaxed again. PBEsol+SOC adds spin–orbit coupling to PBEsol's converged potential, without further self-consistency. The self-consistent run, which gives the work function, has a Gaussian smearing of 0.06 eV, and k-points that span 60 Å or more. In its fixed potential we took the bands and their slopes at 135 k-points in r²SCAN. Our own script then continued each level linearly across its cell of that mesh, found the chemical potential at 300 K, and averaged the number of open channels over the electrons' energies. The bulk's values are calculated likewise, along the same direction. The nominal thickness is that of a layer that holds the conductor's atoms at the bulk's mean volume for an atom. The adsorption energy is over the bare film and half of a molecule of F2, at 0 K and with no zero-point energy, so a negative one binds. 1 fΩ m² is 10⁻¹⁵ Ω m², and one quantum is 77.5 µS.", "structure_found_by": "It's a flat cut through the crystal. It keeps r²SCAN's bulk lattice along its plane, in the shortest repeat. PBEsol relaxed all its atoms, both as cut and from a shaken start with no symmetry. The shaken one ended no lower, to within 6 meV, so r²SCAN then relaxed the other. Longer repeats and other packings weren't searched, so it needn't be the lowest form, and a real film might reconstruct or break up. One F atom in each repeat was then set on the upper face at 6 places in turn, and the whole film was shaken and relaxed in PBEsol. Those ended up to 0.69 eV apart, and r²SCAN relaxed the lowest, in any symmetry that it nearly had and that cost it no energy. It did the same for the next that was over 0.02 eV higher, and this is the lower of the two. Other coverages, other orders and starts beneath the face weren't tried. The cover has one atom in each repeat of the bare film, or 5.6 per nm². It's perfectly ordered, so it changes the bands but scatters nothing. Its atoms lie 3.2 Å apart, in rows that are 5.6 Å apart and run at 0° to [0001] and 90° to [1-100]. r²SCAN's relaxation has 0.1 eV of smearing, and k-points that span 40 Å or more. With those it also tried a start with parallel moments and one with mixed signs. The cell is 0.015 eV lower with moments, so it was relaxed again with them, and the other methods start from those. Each method's final run also started from larger moments, whose state is taken, with no further relaxation, if it's over 3 meV lower. Another magnetic order may be lower still. The bare film, with which it's compared, is magnetic.", "tests": "Our sums gave free electrons' exact conductance within 1% in one, two and three dimensions, but they can miscount at a node or a small gap, usually upwards, unless the mesh there is very fine. Several metals' bulk conductances are within about 1% of those that a second code, our DFT code, gave by another method, and CoSi's and CuAl2's within 3%. A finer mesh moved most tested bulks' by at most about 1%. In seven films, of Cu, Ru, Mo, NiAl, MoP, CoSi and NbAs, a cutoff of 600 eV, 5 Å more vacuum, denser k-points or a finer mesh for the bands moved r²SCAN's conductance by at most 1.1%, its excess energy by 0.4% and its work function by 0.03 eV (0.7%). ", "lab_check": "The conductance hasn't been checked against measurements. The work functions missed our check, on 24 clean faces of ten elements, in films of 1.5 nm or more, against Derry, Kern and Worth's recommended values (as arXiv:1902.07811 quotes them). On average r²SCAN's were 0.28 eV (5.9%) off, PBEsol's 0.20 eV (4.2%) and RPBE's 0.41 eV (8.7%), mostly too low, where our mark was 5%. Their changes between faces were 38 to 43% off, against a mark of 35%, though about 89% had the right sign.", "doubts": ["Some of these results are doubtful; see the notes after them."], "results": {"r²SCAN": {"ballistic_conductance_along": {"[0001]": {"in_quanta_of_2e2_over_h_per_nm_of_width": 7.41, "per_area_of_the_cross_section_per_fOhm_m2": 0.507, "the_bulk's_per_fOhm_m2": 0.734, "over_the_bulk's": 0.69, "over_the_bare_film's": 1.1, "quanta_with_the_chemical_potential_shifted_by_eV": {"-0.2": 8.08, "-0.1": 7.43, "+0.1": 7.46, "+0.2": 8.01}, "percent_in_the_up_spin": 55, "conductivity_over_the_bulk's_if_all_states_had_one_lifetime": 0.451}, "[1-100]": {"in_quanta_of_2e2_over_h_per_nm_of_width": 3.2, "per_area_of_the_cross_section_per_fOhm_m2": 0.219, "the_bulk's_per_fOhm_m2": 0.593, "over_the_bulk's": 0.369, "over_the_bare_film's": 0.736, "quanta_with_the_chemical_potential_shifted_by_eV": {"-0.2": 3.94, "-0.1": 3.52, "+0.1": 3.09, "+0.2": 3.14}, "percent_in_the_up_spin": 51, "conductivity_over_the_bulk's_if_all_states_had_one_lifetime": 0.174}}, "density_of_states_at_the_chemical_potential_per_eV_and_atom_of_the_conductor": 0.393, "the_bulk's_density_of_states": 0.369, "mean_of_the_two_faces'_work_functions_eV": 5.33, "adsorption_energy_eV_per_atom": -4.21, "moments_in_the_atoms'_spheres_muB": {"least": -0.03, "most": 1.38, "sum": 1.65}}, "PBEsol": {"lengths_scaled_by": 0.993, "ballistic_conductance_along": {"[0001]": {"in_quanta_of_2e2_over_h_per_nm_of_width": 8.34, "per_area_of_the_cross_section_per_fOhm_m2": 0.574, "the_bulk's_per_fOhm_m2": 0.758, "over_the_bulk's": 0.757, "over_the_bare_film's": 1.29, "quanta_with_the_chemical_potential_shifted_by_eV": {"-0.2": 9.0, "-0.1": 7.74, "+0.1": 8.82, "+0.2": 6.96}, "conductivity_over_the_bulk's_if_all_states_had_one_lifetime": 0.389}, "[1-100]": {"in_quanta_of_2e2_over_h_per_nm_of_width": 3.1, "per_area_of_the_cross_section_per_fOhm_m2": 0.214, "the_bulk's_per_fOhm_m2": 0.62, "over_the_bulk's": 0.344, "over_the_bare_film's": 0.942, "quanta_with_the_chemical_potential_shifted_by_eV": {"-0.2": 3.97, "-0.1": 2.74, "+0.1": 3.69, "+0.2": 3.27}, "conductivity_over_the_bulk's_if_all_states_had_one_lifetime": 0.0884}}, "density_of_states_at_the_chemical_potential_per_eV_and_atom_of_the_conductor": 0.68, "the_bulk's_density_of_states": 0.384, "mean_of_the_two_faces'_work_functions_eV": 5.32, "adsorption_energy_eV_per_atom": -4.07, "moments_in_the_atoms'_spheres_muB": "none"}, "RPBE": {"lengths_scaled_by": 1.0061, "ballistic_conductance_along": {"[0001]": {"in_quanta_of_2e2_over_h_per_nm_of_width": 8.08, "per_area_of_the_cross_section_per_fOhm_m2": 0.549, "the_bulk's_per_fOhm_m2": 0.737, "over_the_bulk's": 0.746, "over_the_bare_film's": 1.35, "quanta_with_the_chemical_potential_shifted_by_eV": {"-0.2": 9.07, "-0.1": 7.52, "+0.1": 8.4, "+0.2": 7.02}, "conductivity_over_the_bulk's_if_all_states_had_one_lifetime": 0.395}, "[1-100]": {"in_quanta_of_2e2_over_h_per_nm_of_width": 3.04, "per_area_of_the_cross_section_per_fOhm_m2": 0.207, "the_bulk's_per_fOhm_m2": 0.597, "over_the_bulk's": 0.346, "over_the_bare_film's": 0.947, "quanta_with_the_chemical_potential_shifted_by_eV": {"-0.2": 4.04, "-0.1": 2.9, "+0.1": 3.37, "+0.2": 3.17}, "conductivity_over_the_bulk's_if_all_states_had_one_lifetime": 0.0895}}, "density_of_states_at_the_chemical_potential_per_eV_and_atom_of_the_conductor": 0.685, "the_bulk's_density_of_states": 0.408, "mean_of_the_two_faces'_work_functions_eV": 5.2, "adsorption_energy_eV_per_atom": -3.86, "moments_in_the_atoms'_spheres_muB": "none"}, "PBEsol+SOC": {"lengths_scaled_by": 0.993, "ballistic_conductance_along": {"[0001]": {"in_quanta_of_2e2_over_h_per_nm_of_width": 8.26, "per_area_of_the_cross_section_per_fOhm_m2": 0.569, "the_bulk's_per_fOhm_m2": 0.757, "over_the_bulk's": 0.751, "over_the_bare_film's": 1.31, "quanta_with_the_chemical_potential_shifted_by_eV": {"-0.2": 8.98, "-0.1": 7.7, "+0.1": 8.57, "+0.2": 7.02}, "conductivity_over_the_bulk's_if_all_states_had_one_lifetime": 0.39}, "[1-100]": {"in_quanta_of_2e2_over_h_per_nm_of_width": 3.09, "per_area_of_the_cross_section_per_fOhm_m2": 0.213, "the_bulk's_per_fOhm_m2": 0.619, "over_the_bulk's": 0.344, "over_the_bare_film's": 0.906, "quanta_with_the_chemical_potential_shifted_by_eV": {"-0.2": 3.88, "-0.1": 2.78, "+0.1": 3.64, "+0.2": 3.22}, "conductivity_over_the_bulk's_if_all_states_had_one_lifetime": 0.0879}}, "density_of_states_at_the_chemical_potential_per_eV_and_atom_of_the_conductor": 0.676, "the_bulk's_density_of_states": 0.385}}, "agreement_on_the_conductance_per_area": {"[0001]": {"range_across_methods_as_percent_of_their_mean": 12, "it_is": "below the bulk's in every method"}, "[1-100]": {"range_across_methods_as_percent_of_their_mean": 6, "it_is": "below the bulk's in every method"}}, "inside_the_film": {"about": "In r²SCAN. The shares of the conductance along [0001] weigh each state by its projections on the atoms' spheres, which favour d orbitals.", "layers": 7, "spacings_of_the_top_layers_in_the_bulk_and_here_A": [[1.618, 1.595], [1.618, 1.598], [1.618, 1.627]], "the_cover": {"atoms_per_nm2": 5.6, "height_over_the_conductor's_highest_atom_A": 1.56, "bonds_within_1.25_times_its_shortest_A": {"Mo": [1.88]}, "percent_of_the_conductance": 2.4}, "percent_of_the_conductance_by_layer_from_the_top": [["MoP", 27.7], ["MoP", 11.6], ["MoP", 11.8], ["MoP", 12.3], ["MoP", 9.6], ["MoP", 9.7], ["MoP", 14.8]]}, "structure_in_r²SCAN": {"repeat_A": [[3.1801, 0.0, 0.0], [0.0, 5.6048, 0.0]], "currents'_directions": {"[0001]": [1.0, 0.0, 0.0], "[1-100]": [0.0, 1.0, 0.0]}, "atoms_A": [["P", 1.587, 1.81, 7.257], ["Mo", -0.003, 0.001, 7.628], ["P", 1.587, 4.463, 9.008], ["Mo", -0.003, 2.623, 9.022], ["P", 1.587, 1.686, 10.629], ["Mo", -0.003, -0.183, 10.619], ["P", 1.587, 4.505, 12.252], ["Mo", -0.003, 2.626, 12.249], ["P", 1.587, 1.684, 13.866], ["Mo", -0.003, -0.173, 13.889], ["P", 1.587, 4.515, 15.512], ["Mo", -0.003, 2.63, 15.439], ["P", 1.587, 1.696, 17.111], ["Mo", -0.003, -0.132, 17.031], ["F", -0.003, 4.556, 18.668]], "their_moments_muB": [0.02, 1.38, -0.03, 0.12, 0.0, 0.03, 0.0, 0.02, 0.0, 0.01, 0.0, -0.02, -0.01, 0.15, 0.01]}, "notes_on_the_results": {"doubts": ["It has moments in r²SCAN, unlike the bulk in these runs. r²SCAN tends to overestimate a metal's moments, so they may be too large or spurious.", "The methods differ by over half on the largest moment, which is part of their spread.", "Of the bare film. In PBEsol and RPBE the conductance changes by over half within 0.1 eV of the chemical potential, so a small error in the levels would move it much."]}, "run_times": ["r²SCAN relaxation of a bulk crystal, in VASP, 2 runs (2 atoms): 23 to 80 s each on 16 vCPUs (AMD EPYC).", "r²SCAN bands of a bulk crystal, in VASP (2 atoms): 307 s on 16 vCPUs (AMD EPYC).", "PBEsol relaxation of a bulk crystal, in VASP, 2 runs (2 atoms): 12 to 25 s each on 16 vCPUs (AMD EPYC).", "PBEsol bands of a bulk crystal, in VASP (2 atoms): 85 s on 16 vCPUs (Intel Xeon).", "RPBE relaxation of a bulk crystal, in VASP, 2 runs (2 atoms): 9 to 28 s each on 16 vCPUs (AMD EPYC).", "RPBE bands of a bulk crystal, in VASP (2 atoms): 112 s on 16 vCPUs (AMD EPYC).", "PBEsol bands with spin–orbit coupling of a bulk crystal, in VASP (2 atoms): 344 s on 16 vCPUs (AMD EPYC).", "PBEsol relaxation of a film, in VASP, 10 runs (14 to 15 atoms): 80 to 2,151 s each on 16 vCPUs (AMD EPYC, Intel Xeon).", "r²SCAN relaxation of a film, in VASP, 6 runs (14 to 15 atoms): 1,164 to 2,646 s each on 16 vCPUs (AMD EPYC, Intel Xeon).", "r²SCAN single point of a film, in VASP, 9 runs (14 to 15 atoms): 681 to 2,277 s each on 16 vCPUs (AMD EPYC, Intel Xeon).", "r²SCAN relaxation of a film, in VASP, which ended unfinished, 3 runs (14 to 15 atoms): 2,541 to 3,392 s each on 16 vCPUs (AMD EPYC, Intel Xeon).", "r²SCAN bands of a film, in VASP, 2 runs (14 to 15 atoms): 3,809 to 4,371 s each on 16 vCPUs (AMD EPYC, Intel Xeon).", "r²SCAN single point of a bulk crystal, in VASP (2 atoms): 235 s on 16 vCPUs (AMD EPYC).", "PBEsol bands of a film, in VASP, 2 runs (14 to 15 atoms): 1,809 to 2,815 s each on 16 vCPUs (AMD EPYC).", "PBEsol single point of a film, in VASP, 3 runs (14 to 15 atoms): 824 to 1,568 s each on 16 vCPUs (AMD EPYC, Intel Xeon).", "PBEsol single point of a bulk crystal, in VASP (2 atoms): 44 s on 16 vCPUs (Intel Xeon).", "RPBE bands of a film, in VASP, 2 runs (14 to 15 atoms): 1,528 to 1,810 s each on 16 vCPUs (AMD EPYC, Intel Xeon).", "RPBE single point of a film, in VASP, 3 runs (14 to 15 atoms): 680 to 1,175 s each on 16 vCPUs (AMD EPYC, Intel Xeon).", "RPBE single point of a bulk crystal, in VASP (2 atoms): 84 s on 16 vCPUs (Intel Xeon).", "PBEsol bands with spin–orbit coupling of a film, in VASP, 2 runs (14 to 15 atoms): 2,958 to 7,470 s each on 16 vCPUs (AMD EPYC, Intel Xeon).", "PBEsol relaxation of a film, in VASP, which ended unfinished, 3 runs (15 atoms): 2,737 to 3,006 s each on 16 vCPUs (AMD EPYC).", "r²SCAN relaxation of a molecule, in VASP, 2 runs (2 atoms): 22 to 31 s each on 16 vCPUs (AMD EPYC).", "r²SCAN single point of a molecule, in VASP (2 atoms): 42 s on 16 vCPUs (AMD EPYC).", "PBEsol relaxation of a molecule, in VASP, 2 runs (2 atoms): 6 to 47 s each on 16 vCPUs (AMD EPYC).", "PBEsol single point of a molecule, in VASP (2 atoms): 12 s on 16 vCPUs (AMD EPYC).", "RPBE relaxation of a molecule, in VASP, 2 runs (2 atoms): 8 to 17 s each on 16 vCPUs (AMD EPYC).", "RPBE single point of a molecule, in VASP (2 atoms): 12 s on 16 vCPUs (AMD EPYC)."]}